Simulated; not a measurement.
{"formula": "Rb2CaMnF6", "space_group": "Fm-3m", "property": "electric field gradients and quadrupole couplings", "method": {"name": "r²SCAN+U (U = 1.7 eV on Mn)", "program": "dft", "known_error": "In our tests on 74 crystals, none a known magnet or with a U, 83 quadrupole couplings lay typically 10% from the measured ones, but small ones can be far off, and in four salts with nearly degenerate d orbitals Fe's Mössbauer splittings were mostly 1.6 to 3 times too large."}, "notes": ["The gradients are for atoms at rest. Vzz is the tensor's principal value of largest size.", "The gradients are those of the magnetic state, whose order, uneven filling of the orbitals or slight distortion can give a site a gradient or an asymmetry that the structure's symmetry forbids. Where it makes a site's atoms differ, the largest is given.", "The remaining notes are on the crystal's structure and ground state.", "In our tests on five chlorides and bromides, the gap in r²SCAN with a U was up to 1.5 eV too narrow. We have tested no fluoride, whose gap may be several eV too narrow.", "r²SCAN+U can choose the wrong magnetic order, or give one to a crystal that really has none."], "caution": "The crystal's structure or ground state is in some doubt; see the notes after the results.", "structure": {"cell": {"a": 8.684}, "sites": [["Rb", "8c", 0.25, 0.25, 0.25], ["Ca", "4a", 0, 0, 0], ["Mn", "4b", 0.5, 0.5, 0.5], ["F", "24e", 0.2564, 0, 0]], "relaxed_in": "r²SCAN+U (U = 1.7 eV on Mn)", "starting_structure": "a calculated one from the Alexandria database"}, "values": {"sites": {"Rb": {"Vzz_1e21_V_per_m2": 0.0}, "Ca": {"Vzz_1e21_V_per_m2": 0.0}, "Mn": {"Vzz_1e21_V_per_m2": 0.0}, "F": {"Vzz_1e21_V_per_m2": 3.28, "asymmetry": 0.0, "Vzz_axis": "along ⟨100⟩ (along its bonds to Ca and Mn)"}}}, "ground_state": {"method": "r²SCAN+U", "program": "dft", "energy_above_hull_meV_per_atom": 0, "magnetic_order": "ferromagnetic", "kind_of_order_is_decided_in_this_method": false}, "notes_on_the_results": {"notes": ["Among the atoms of F, Vzz lies along 3 different directions.", "By Löwdin's projections, F's p orbital along the axis of Vzz holds 1.88 electrons, and the two across it 1.94 each on average. These counts move charge from anions to cations, so they compare only between sites with like neighbours, and to about 0.03 electron. In our tests an imbalance of under 0.2 electron followed the gradient poorly.", "The remaining notes are on the crystal's structure and ground state.", "The magnetic order is undecided, since the lowest states are too close to rank with confidence.", "The gap depends on the order: in r²SCAN+U and on the same k-points, another state, with opposed spins and no net moment, has a gap that is 0.22 eV wider."]}, "run_times": {"this_property": ["r²SCAN+U single point with electric field gradients (10 atoms, 6×6×6 k-mesh, spin-polarised): 14 s on 4 vCPUs (AMD EPYC).", "r²SCAN+U single point (10 atoms, 6×6×6 k-mesh, spin-polarised): 21 s on 4 vCPUs (Intel Xeon).", "Together these used 2.3 vCPU-minutes."]}}